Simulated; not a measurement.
{"formula": "IrSn3Ge", "space_group": "C2/m", "property": "Bader charges", "method": {"name": "r²SCAN, with Bader's analysis of the density", "program": "our DFT code", "known_error": "In our tests on over 100 crystals, our DFT code's and VASP's mean charges of an element differed by 0.01 e in the median, and by about 0.3 e at most, in perchlorates, where our DFT code's match a calculation with all the electrons."}, "notes": ["Sites are numbered by element in the order of the structure's list, and are given only where an element's atoms differ by 0.05 e or more.", "A Bader charge is not an oxidation state: in a salt it's usually smaller, and in an alloy it also counts how the atoms share the space.", "Our own script averages the atoms' charges, and gives any maximum of the density on a bond between two like atoms of a non-metal or metalloid to those atoms.", "Electrons between the atoms, as in an electride, count as an atom's unless the density has a maximum there.", "The values leave out spin–orbit coupling.", "The remaining notes are on the crystal's structure and ground state.", "r²SCAN puts grey tin, the reference for Sn, about 0.1 eV per atom too far below white tin, the metal (against the real difference in Mehl et al., arXiv:2010.07168). So a metal's formation energy can be about 0.1 eV too high for each Sn atom, as our fit to measured intermetallics also finds, with a wide scatter. That changes its energy above the hull only where elemental Sn is a competing phase."], "structure": {"cell": {"a": 10.467, "b": 8.504, "c": 6.389, "beta": 127.81}, "sites": [["Ir", "4i", 0.2366, 0, 0.1161], ["Sn", "4i", 0.4464, 0, 0.6784], ["Sn", "8j", 0.2286, 0.1915, 0.7501], ["Ge", "4i", 0.0562, 0, 0.2601]], "relaxed_in": "r²SCAN", "starting_structure": "a calculated one from the Alexandria database"}, "values": {"mean_charges_e": {"Ir": -1.31, "Sn": 0.38, "Ge": 0.18}, "charges_of_unlike_sites_e": {"Sn1": 0.31, "Sn2": 0.41}, "mean_basin_volumes_Å3": {"Ir": 22.8, "Sn": 23.4, "Ge": 19.4}}, "ground_state": {"method": "r²SCAN", "program": "our DFT code", "energy_above_hull_meV_per_atom": 131, "magnetic_order": "none"}, "run_times": {"this_property": ["Our DFT code, r²SCAN single point with Bader charges (10 atoms, 384 k-points): 22 s on 16 vCPUs (AMD EPYC)."]}}